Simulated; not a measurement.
{"material": "Pm-3m LaPd₃(100) on Fm-3m La(100)", "family": "joints between two conductors", "design": {"substrate": "La Fm-3m", "film": "LaPd3", "fit": 1}, "method": "One abrupt interface between two stoichiometric slabs in vacuum, at 0 K, with the film strained to the substrate. Indices are on the axes of each space group's standard setting. Each crystal was relaxed beforehand in r²SCAN+rVV10 in VASP. The learned potential PET-MAD ranked its faces and endings, and with D3 chose the arrangement, and but for magnetic metals and some other magnets set the film's thinning and inner displacements and each slab's far face, which DFT holds as they are. r²SCAN+rVV10 in our DFT code (PAW, 480 eV, dipole correction) relaxed up to 6 Å on each side of the interface, and the same atoms of each slab alone, for up to three pairs of endings. The values are those of the pair with the highest work of separation less the cost of its two cuts, which is the potential's less what the bare slabs gain in DFT.", "check_against_measurements": {"summary": "The works were compared with published values for 30 pairs. The 6 pairs of solid elements, whose values rest on estimated surface energies, were 0.27 J/m² off (root mean square), but the 24 of a metal on a carbide, nitride or boride, mostly measured as liquid drops and then raised by 28% (the median by which the solid metals' calculated surface energies exceed their liquids' measured surface tensions), were 1.3 J/m² too high on average, and their differences hardly beat predicting none (1.15 against 1.26 J/m²). The work functions of 41 faces, nearly all of elements, were 0.31 eV off, and 0.11 eV too low on average. Works between other compounds, and the distance, are unchecked. About a fifth of the library was added after this comparison: most of its magnets, ordered alloys and semimetals, every crystal of over 24 atoms, and those with Pr, Nd or a noble gas.", "properties": {"work of separation": {"bar": "missed, with an error in a change of 1.18 J/m², against a bar of 0.45 and 1.44 for predicting no change", "least_change_taken_as_resolved": "1.45 J/m²"}, "contact potential": {"bar": "missed, with an error in a change of 0.41 eV, against a bar of 0.30 and 0.82 for predicting no change", "least_change_taken_as_resolved": "0.45 eV"}}}, "warnings": ["Nothing tests how far the two crystals would react in time, or whether this interface could be grown. Other faces, endings or oxygen contents can give very different values."], "caution": "Some of these results are doubtful; see the notes after them.", "substrate": {"formula": "La", "space_group": "Fm-3m", "lattice_lengths_A": [5.255, 5.255, 5.255], "face": "(100)", "cells_in_the_ending": 1, "outer_planes_before_relaxing": "La, La at 2.6 Å", "bare_work_function_eV": 2.82}, "film": {"formula": "LaPd3", "space_group": "Pm-3m", "lattice_lengths_A": [4.184, 4.184, 4.184], "face": "(100)", "cells_in_the_ending": 1, "outer_planes_before_relaxing": "Pd₂, LaPd at 2.1 Å", "on_the_relaxed_bare_face": "each element's outermost atom lies at a depth of 0.0 Å for Pd and 2.0 Å for La", "note": "The lattice lengths are the unstrained crystal's, and the bare levels the strained film's.", "bare_work_function_eV": 4.72}, "fit": "4 cells of LaPd₃(100) on 5 of La(100), with [001] along [01-3], in 69.0 Å² and 73 atoms; the film is strained by −0.7% and −0.7% in the plane and +0.8% along its normal", "values": {"work_of_separation_J_per_m2": 3.41, "shortest_distance_across_A": 2.7, "contact_potential_eV": 1.9}, "standard_errors": {}, "definitions": {"work_of_separation_J_per_m2": "The energy to part the interface into two relaxed slabs, with the film still strained.", "shortest_distance_across_A": "The shortest distance between an atom of the substrate and one of the film.", "contact_potential_eV": "The film's work function less the substrate's, on the bare faces that join."}, "search": ["the learned potential PET-MAD, with D3's dispersion, relaxed 32 placings of 2 pairs of endings, and has a work of separation of 3.54 J/m² for this one", "LaPd₃ ends, before relaxing and in one cell of its face, in Pd₂, LaPd at 2.1 Å"], "other_endings": [], "bonding": "shortest distance across 2.70 Å (Pd–La, the film's atom first); contacts within 1.17 times their covalent radii and 0.7 Å of both atoms' shortest: Pd–La 29.0 per nm² at 2.70–3.39 Å", "structure": {"cell_A": [[3.716, 7.431, 0.0], [-7.431, 3.716, 0.0], [0.0, 0.0, 38.4]], "symbols": "La La La La La La La La La La La La La La La La La La La La La La La La La La Pd Pd Pd La Pd Pd Pd La Pd Pd Pd La Pd Pd Pd La Pd Pd Pd La Pd Pd Pd La Pd Pd Pd La Pd Pd Pd La Pd Pd Pd La Pd Pd Pd La Pd Pd Pd La Pd Pd Pd", "substrate_atoms": 25, "positions_from_the_learned_potential_A": [[-3.71, 3.7, 7.61], [-1.85, 5.56, 9.96], [-3.72, 3.72, 12.68], [-1.71, 5.88, 15.18], [-3.68, 3.66, 16.74], [-3.71, 7.41, 7.61], [-1.85, 9.28, 9.96], [-3.72, 7.43, 12.68], [-2.02, 9.15, 15.17], [-4.08, 7.07, 18.13], [-3.71, 11.13, 7.61], [-5.57, 5.56, 9.96], [-7.43, 3.72, 12.68], [-5.84, 5.75, 15.17], [-6.69, 3.64, 18.27], [0.0, 3.7, 7.61], [1.86, 5.56, 9.96], [0.0, 3.72, 12.68], [1.89, 5.6, 15.4], [-0.68, 4.02, 18.1], [0.0, 7.41, 7.61], [-1.85, 1.85, 9.96], [0.0, 7.43, 12.68], [-1.7, 1.62, 15.15], [0.31, 7.82, 18.29], [0.84, 8.55, 30.79], [-0.09, 2.04, 30.4], [-1.95, 2.97, 28.56], [2.7, 7.61, 28.56], [0.84, 8.54, 26.42], [-0.09, 2.04, 26.43], [-1.95, 2.99, 24.33], [2.68, 7.61, 24.36], [0.72, 8.43, 22.28], [-0.19, 2.05, 22.38], [-2.08, 2.72, 20.07], [2.62, 7.61, 20.27], [-1.02, 4.83, 30.79], [1.77, 5.76, 30.4], [-0.09, 6.68, 28.56], [0.84, 3.9, 28.56], [-1.02, 4.83, 26.42], [1.77, 5.76, 26.43], [-0.11, 6.63, 24.32], [0.84, 3.9, 24.27], [-0.97, 4.82, 22.01], [1.84, 5.74, 22.35], [1.19, 5.33, 19.67], [0.78, 2.32, 19.83], [-2.88, 10.4, 30.79], [-3.8, 3.9, 30.4], [-5.66, 4.83, 28.56], [-1.02, 9.47, 28.56], [-2.88, 10.4, 26.42], [-3.81, 3.9, 26.43], [-5.63, 4.88, 24.32], [-1.02, 9.48, 24.38], [-2.78, 10.55, 22.3], [-3.72, 3.85, 22.31], [-3.93, 4.7, 19.65], [-1.06, 9.53, 20.02], [-4.73, 6.69, 30.79], [-1.95, 7.62, 30.4], [-3.8, 8.54, 28.56], [-2.88, 5.76, 28.56], [-4.74, 6.68, 26.42], [-1.95, 7.61, 26.43], [-3.81, 8.53, 24.33], [-2.87, 5.75, 24.26], [-4.72, 6.64, 22.05], [-2.0, 7.67, 22.38], [-3.64, 8.76, 20.26], [-1.77, 6.69, 19.82]], "relaxed_positions_A": [[-3.71, 3.7, 7.61], [-1.85, 5.56, 9.96], [-3.72, 3.72, 12.68], [-1.64, 5.87, 15.41], [-3.55, 3.74, 17.25], [-3.71, 7.41, 7.61], [-1.85, 9.28, 9.96], [-3.72, 7.43, 12.68], [-2.01, 9.44, 15.13], [-4.04, 7.19, 18.16], [-3.71, 11.13, 7.61], [-5.57, 5.56, 9.96], [-7.43, 3.72, 12.68], [-5.72, 5.73, 15.29], [-6.77, 3.5, 18.35], [0.0, 3.7, 7.61], [1.86, 5.56, 9.96], [0.0, 3.72, 12.68], [1.88, 5.53, 15.19], [-0.42, 3.87, 18.17], [0.0, 7.41, 7.61], [-1.85, 1.85, 9.96], [0.0, 7.43, 12.68], [-1.84, 1.63, 15.23], [0.34, 7.78, 18.43], [0.85, 8.57, 30.88], [-0.07, 2.06, 30.5], [-1.93, 2.99, 28.66], [2.71, 7.63, 28.66], [0.85, 8.56, 26.51], [-0.08, 2.06, 26.53], [-1.94, 3.0, 24.44], [2.7, 7.63, 24.46], [0.74, 8.47, 22.39], [-0.17, 2.08, 22.47], [-2.1, 2.78, 20.16], [2.61, 7.63, 20.36], [-1.01, 4.85, 30.88], [1.78, 5.78, 30.5], [-0.07, 6.7, 28.66], [0.85, 3.92, 28.66], [-1.01, 4.84, 26.51], [1.78, 5.78, 26.53], [-0.11, 6.65, 24.42], [0.85, 3.91, 24.37], [-0.98, 4.84, 22.13], [1.84, 5.76, 22.48], [1.15, 5.35, 19.85], [0.82, 2.22, 19.94], [-2.86, 10.42, 30.88], [-3.79, 3.92, 30.5], [-5.65, 4.85, 28.66], [-1.0, 9.49, 28.66], [-2.87, 10.42, 26.51], [-3.79, 3.92, 26.53], [-5.62, 4.89, 24.43], [-1.01, 9.49, 24.47], [-2.78, 10.56, 22.39], [-3.72, 3.88, 22.43], [-4.14, 4.68, 19.83], [-1.07, 9.42, 20.15], [-4.72, 6.71, 30.88], [-1.93, 7.63, 30.5], [-3.79, 8.56, 28.66], [-2.86, 5.78, 28.66], [-4.72, 6.7, 26.51], [-1.94, 7.63, 26.53], [-3.79, 8.55, 24.43], [-2.85, 5.77, 24.37], [-4.71, 6.67, 22.19], [-1.99, 7.66, 22.42], [-3.67, 8.75, 20.35], [-1.83, 6.61, 19.83]], "largest_force_eV_per_A": 0.067}, "notes_on_the_results": {"warnings": ["The joined cell has rearranged, moving an atom of Pd in LaPd₃ by 1.9 Å, and another search could end elsewhere."]}, "run_times": ["structure search with the learned potential PET-MAD and D3 (73 atoms): 202 s on 16 vCPUs (AMD EPYC).", "r²SCAN+rVV10 relaxation of a slab in our DFT code, 2 runs (48 to 73 atoms): 52 to 480 s each on 16 vCPUs (AMD EPYC, Intel Xeon).", "r²SCAN+rVV10 single point of a slab in our DFT code, 3 runs (25 to 73 atoms): 37 to 269 s each on 16 vCPUs (AMD EPYC, Intel Xeon).", "r²SCAN+rVV10 relaxation of a slab in our DFT code (25 atoms): 81 s on 16 vCPUs (AMD EPYC)."]}